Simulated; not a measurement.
{"formula": "In3VF6", "space_group": "Pnnm", "property": "surface energy and band edges", "of": {"face": "(0 1 1)", "termination": "half a plane of In, with F at 0.84 Å beneath it as cut"}, "method": {"name": "r²SCAN+U (U = 1 eV on V) on a slab", "program": "dft"}, "notes": ["The cut leaves half of one plane on each side, and a face that ends in a whole plane can have very different values.", "In the slab's middle, the orbitals that have a U started from the crystal's own filling. Near its faces they went on from a thinner slab's, which had started from that too. The free atoms were slightly shaken. The outer ions' other fillings weren't searched, and one may lie lower.", "The slab is bare and stoichiometric. A learned potential (PET-OMat) chose its cut and starting positions, from which r²SCAN+U relaxed it, with its middle held.", "The remaining notes are on the crystal's structure and ground state.", "In our tests on five chlorides and bromides, the gap in r²SCAN with a U was up to 1.5 eV too narrow. We have tested no fluoride, whose gap may be several eV too narrow.", "r²SCAN+U can choose the wrong magnetic order, or give one to a crystal that really has none."], "caution": "Some of these results are doubtful; see the notes after them.", "structure": {"cell": {"a": 7.612, "b": 8.654, "c": 5.552}, "sites": [["In", "2a", 0, 0, 0], ["In", "4g", 0.4181, 0.2738, 0], ["V", "2c", 0, 0.5, 0], ["F", "4g", 0.1205, 0.2953, 0], ["F", "8h", 0.1572, 0.5733, 0.2461]], "relaxed_in": "r²SCAN+U (U = 1 eV on V)", "starting_structure": "a calculated one from the Alexandria database", "slab": {"atoms": 100, "thickness_A": 23.4, "surface_cell": {"a": 7.61, "b": 10.28, "gamma": 90.0}}}, "values": {"surface_energy_J_per_m2": null, "ionisation_energy_eV": null, "electron_affinity_eV": null}, "ground_state": {"method": "r²SCAN+U", "program": "dft", "energy_above_hull_meV_per_atom": 34, "magnetic_order": "ferromagnetic", "kind_of_order_is_decided_in_this_method": false}, "notes_on_the_results": {"notes": ["More than 3.5 Å below the face, neighbouring atoms move 1.0 Å against each other as the slab relaxes, so it may no longer be a piece of this crystal. So its figures are unreliable, and none is given as a value.", "The cut breaks 12.8 In–F (2.31 to 3.03 Å) bonds per nm², besides 5.1 In–In (3.45 Å) contacts, for the two new faces together.", "The remaining notes are on the crystal's structure and ground state.", "The crystal's relaxation began in space group P2_1/c with 20 atoms in the primitive cell, and ended within 0.03 Å of the higher symmetry of space group Pnnm.", "The magnetic order is undecided, since the lowest states are too close to rank with confidence."], "on_the_method": {"known_error": "None applies, since it gives no value."}}, "run_times": {"this_property": ["The learned potential PET-OMat, first guess at the structure, which DFT may not use (20 atoms): 15 s on 4 vCPUs (AMD EPYC).", "The learned potential PET-OMat, screening and relaxations of candidate slabs, 2 runs (at most 96 atoms): 2.3 min (1 face) and 12 min (12 faces) on 16 vCPUs (AMD EPYC).", "r²SCAN+U single point, 5 runs (spin-polarised): from 14 s (20 atoms, 36 k-points) to 9.8 min (100 atoms, 6 k-points, cell with vacuum) on 16 vCPUs (Intel Xeon), summing to 17 min.", "r²SCAN+U single point (100 atoms, 48 k-points, spin-polarised, cell with vacuum): 25 min on 32 vCPUs (Intel Xeon).", "r²SCAN+U relaxation in a fixed cell, 3 runs (spin-polarised): from 52 s (20 atoms, 36 k-points, 8 steps) to 12 min (100 atoms, 6 k-points, cell with vacuum, 10 steps) on 16 vCPUs (Intel Xeon), summing to 19 min.", "r²SCAN+U single point with band energies (100 atoms, 6 k-points, bands at 17 k-points, spin-polarised, cell with vacuum): 8.3 min on 16 vCPUs (Intel Xeon).", "r²SCAN+U single point with band energies (20 atoms, 24 k-points, bands at 1 k-point, spin-polarised): 54 s on 4 vCPUs (Intel Xeon).", "HSE06 single point with band energies (20 atoms, 24 k-points, bands at 2 k-points, spin-polarised): 68 s on 16 vCPUs (Intel Xeon).", "Together these used 29 vCPU-hours.", "These runs were for 2 cuts of its faces together."]}}